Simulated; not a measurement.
{"material": "HfO2 with Al on 6.25% of the cation sites and Nb on 6.25% of the cation sites, as a (001) film at +2% biaxial strain", "series": ["Fluorite oxides with 2 Al on cation sites and 2 Nb on cation sites, in a cell of 32 formula units, as a (001) film at +2% strain: the host changes", "HfO2 with 2 X on cation sites and 2 Nb on cation sites, in a cell of 32 formula units, as a (001) film at +2% strain: the element X changes", "HfO2 with 2 Al on cation sites and 2 Nb on cation sites, in a cell of 32 formula units, as a (001) film: the strain changes"], "method": "Plane-wave PAW DFT in our DFT code, with static nuclei, in a neutral periodic cell of 32 formula units, Hf28Al2Nb2O64. Structures were searched with the learned potential PET-MAD, which also proposed the steps, and relaxed on r²SCAN+rVV10's forces at the k-point (¼, ¼, ¼). Values in r²SCAN, PBEsol and LDA are each relaxed again in that functional, on its own lattice, and HSE06's are single points on the r²SCAN+rVV10 structures. Energies, gaps and charges are taken on four k-points that include Γ, after a search for lower electronic states, which also tries spin in the main method, and in the others if the gap is narrow. A gap is between the last filled and the first empty level there, a defect's included. The smooth cutoff is centred at 570 eV, or 510 eV in HSE06. The film is a bulk cell with no surfaces, whose plane is held at this strain from the same composition's stress-free polar phase (positive is tensile). It can stretch and shear out of that plane. The polar phase's long axis is a, its polar and spacer layers alternate along b, and its polar axis is c. Space groups are those of the pure oxides. Each phase was tested for a plateau by relaxing its atoms further, towards 0.001 eV/Å, and then its cell if they moved, and any fall of over 0.5 meV per formula unit was kept. The cations are in one fixed quasi-random arrangement. Coordinations are Hoppe's effective ones, with their weighted bond lengths. The search for the tetragonal phase leans against forms in which Hf and Zr lose their eighth bond, and of two searches for a sevenfold phase, one that keeps it whole is preferred to one that half collapses. Each rival phase is clamped to the same plane, in the lowest of the orientations that fit it best. The polar phase has the film's named orientation, and is listed again in its own lowest one, which is the fair match for its rivals. Lattices are in the first one's axes. The orientations that are tried follow the pure phase's shape and symmetry, so with dopants or vacancies an untried one can lie lower. The other methods keep the main one's orientations, which needn't be their lowest, as the functionals differ in how far they favour a denser one. A phase that wasn't found may last in an orientation that fits less well. Two cells' levels are lined up by the mean electrostatic potential at their O atoms. There is no vibrational, surface or interface energy.", "known_errors": ["The checks against measurements give mean differences, for r²SCAN+rVV10 unless another method is named. Our marks were set beforehand. A value's is in brackets, and changes between compositions or stresses have to be within 50% of their size, with 80% going the right way.", "The polar phase's lattice constants, against measured ones of HfO2 with Ce, Y or Zr and of ZrO2: 0.6% off on 16 values (mark 1%). This met our marks.", "The HSE06 gap, against a film of Hf0.5Zr0.5O2: 6% too high on 1 value (mark 10%). This met our marks.", "The tetragonal phase's energy over the monoclinic's at 0 K, against the heats of that change in hot HfO2 and ZrO2: 28% too high on 2 values (mark 30%); the change is 98% off. This missed our marks.", "Whether the dopants with which one lab found a high remanent polarisation (Y, La, Sr, Ba, Nd, Sm and Er) favour polar over monoclinic HfO2, at 6.25%, more than those with a low one (Al, Ga, In, Mg, Co and Ni): 42 of 42 pairs go the right way. This met our marks. The order within either group wasn't tested.", "Which way HfO2's phases move with more Y, Sr, Ba, Mg or Ce, against experiment: 5 of 6 go the right way. This met our marks. The wrong one is Mg's.", "Other dopants weren't checked, nor the effects of vacancies or strain.", "VASP's r²SCAN+rVV10 differs by 6% on 23 energies (of 36 meV per formula unit on average).", "In undoped crystals, on 33 energies (of 47 meV per formula unit on average), the differences from the RPA are 6% for r²SCAN+rVV10, 33% for r²SCAN, 13% for PBEsol, 35% for LDA and 50% for HSE06.", "A doped cell's stress-free phases are searched twice, the second time harder. So a lower form may remain.", "Another quasi-random arrangement of the dopants changed 84 energies between phases by 24% on average, and 28 meV per formula unit at most."], "doubts": ["Some of these results are doubtful; see the notes after them."], "energy_over_the_monoclinic_phase_meV_per_formula_unit": {"antipolar orthorhombic (Pbca)": {"r²SCAN+rVV10": 81.3, "r²SCAN": 107.4, "PBEsol": 94.6, "LDA": 79.3, "HSE06": 111.6, "methods_agree_on_the_sign": "yes"}, "tetragonal (P4₂/nmc)": {"r²SCAN+rVV10": 84.4, "r²SCAN": 89.5, "PBEsol": 94.8, "LDA": 97.3, "HSE06": 89.7, "methods_agree_on_the_sign": "yes"}, "best-oriented polar": {"r²SCAN+rVV10": 57.9, "r²SCAN": 71.0, "PBEsol": 73.1, "LDA": 66.5, "HSE06": 75.3, "methods_agree_on_the_sign": "yes"}}, "lowest_of_these": {"r²SCAN+rVV10": "monoclinic", "r²SCAN": "monoclinic", "PBEsol": "monoclinic", "LDA": "monoclinic", "HSE06": "monoclinic"}, "phases": {"polar orthorhombic (Pca2₁)": {"search": "PET-MAD relaxed 1 start, of which 0 kept this phase, and r²SCAN+rVV10 refined 1.", "not_found": "In r²SCAN+rVV10 it distorted past our own limits for counting it as that phase, or changed its variant. It ended 0.32 Å rms from the pure polar phase, with 8 atoms over 0.7 Å from its sites, and 38% of the way to the monoclinic phase. That end lies at +50.2 meV per formula unit from the monoclinic phase."}, "monoclinic (P2₁/c)": {"search": "PET-MAD relaxed 18 starts, of which 18 kept this phase, and r²SCAN+rVV10 refined 2.", "r²SCAN+rVV10": {"a_b_c_A": [5.339, 5.079, 5.076], "angles_deg": [89.6, 99.1, 90.0], "volume_per_cation_site_A3": 33.98, "by_element": {"Al": {"coordination": 5.3, "bond_A": 1.941, "bader_charge_e": 2.6}, "Hf": {"coordination": 6.6, "bond_A": 2.117, "bader_charge_e": 2.72}, "Nb": {"coordination": 6.4, "bond_A": 2.035, "bader_charge_e": 2.89}, "O": {"coordination": 3.3, "bond_A": 2.103, "bader_charge_e": -1.36}}, "mean_stress_in_the_plane_GPa": 0.7}, "r²SCAN": {"a_b_c_A": [5.362, 5.091, 5.086], "angles_deg": [89.6, 99.1, 90.0]}, "PBEsol": {"a_b_c_A": [5.335, 5.08, 5.076], "angles_deg": [89.6, 99.4, 90.0]}, "LDA": {"a_b_c_A": [5.282, 5.04, 5.034], "angles_deg": [89.6, 99.5, 90.0]}, "gap_eV": {"r²SCAN+rVV10": 3.47, "r²SCAN": 3.51, "PBEsol": 3.05, "LDA": 3.03, "HSE06": 4.57}}, "antipolar orthorhombic (Pbca)": {"search": "PET-MAD relaxed 18 starts, of which 18 kept this phase, and r²SCAN+rVV10 refined 1.", "r²SCAN+rVV10": {"a_b_c_A": [5.339, 5.079, 4.88], "angles_deg": [89.9, 90.3, 90.0], "volume_per_cation_site_A3": 33.08, "by_element": {"Al": {"coordination": 4.8, "bond_A": 1.94, "bader_charge_e": 2.59}, "Hf": {"coordination": 6.8, "bond_A": 2.144, "bader_charge_e": 2.73}, "Nb": {"coordination": 6.6, "bond_A": 2.056, "bader_charge_e": 2.88}, "O": {"coordination": 3.3, "bond_A": 2.123, "bader_charge_e": -1.36}}, "mean_stress_in_the_plane_GPa": 8.0}, "r²SCAN": {"a_b_c_A": [5.362, 5.091, 4.896], "angles_deg": [89.8, 90.5, 90.0]}, "PBEsol": {"a_b_c_A": [5.335, 5.08, 4.879], "angles_deg": [89.9, 90.3, 90.0]}, "LDA": {"a_b_c_A": [5.282, 5.04, 4.836], "angles_deg": [90.0, 90.2, 90.0]}, "gap_eV": {"r²SCAN+rVV10": 3.43, "r²SCAN": 3.41, "PBEsol": 3.06, "LDA": 3.07, "HSE06": 4.54}}, "tetragonal (P4₂/nmc)": {"search": "PET-MAD relaxed 25 starts, of which 25 kept this phase, and r²SCAN+rVV10 refined 3.", "r²SCAN+rVV10": {"a_b_c_A": [5.339, 5.079, 5.007], "angles_deg": [89.3, 89.4, 90.0], "volume_per_cation_site_A3": 33.94, "by_element": {"Al": {"coordination": 4.0, "bond_A": 1.803, "bader_charge_e": 2.59}, "Hf": {"coordination": 6.1, "bond_A": 2.112, "bader_charge_e": 2.73}, "Nb": {"coordination": 5.5, "bond_A": 1.992, "bader_charge_e": 2.86}, "O": {"coordination": 2.9, "bond_A": 2.081, "bader_charge_e": -1.36}}, "mean_stress_in_the_plane_GPa": 3.9, "rms_shift_from_the_pure_phase_A": 0.36, "share_of_Hf_and_Zr_with_eight_bonds_of_those_that_vacancies_allow": 0.21}, "r²SCAN": {"a_b_c_A": [5.362, 5.091, 5.028], "angles_deg": [89.2, 89.4, 90.0]}, "PBEsol": {"a_b_c_A": [5.335, 5.08, 5.017], "angles_deg": [89.1, 89.4, 90.0]}, "LDA": {"a_b_c_A": [5.282, 5.04, 4.963], "angles_deg": [89.1, 88.9, 90.0]}, "gap_eV": {"r²SCAN+rVV10": 3.8, "r²SCAN": 3.82, "PBEsol": 3.38, "LDA": 3.36, "HSE06": 4.91}}, "non-polar orthorhombic (Pbcn)": {"search": "PET-MAD relaxed 2 starts, of which 0 kept this phase, and r²SCAN+rVV10 refined 1.", "not_found": "In r²SCAN+rVV10 it relaxed to a structure nearer to the polar phase. It ended 0.14 Å rms from the pure polar phase, with 0 atoms over 0.7 Å from its sites, and 20% of the way to the Pbcn phase. That end lies at +57.9 meV per formula unit from the monoclinic phase."}, "best-oriented polar": {"search": "PET-MAD relaxed 18 starts, of which 17 kept this phase, and r²SCAN+rVV10 refined 1.", "r²SCAN+rVV10": {"a_b_c_A": [5.339, 5.079, 4.933], "angles_deg": [90.6, 90.4, 90.0], "volume_per_cation_site_A3": 33.44, "by_element": {"Al": {"coordination": 5.8, "bond_A": 1.967, "bader_charge_e": 2.6}, "Hf": {"coordination": 6.4, "bond_A": 2.125, "bader_charge_e": 2.73}, "Nb": {"coordination": 6.0, "bond_A": 2.023, "bader_charge_e": 2.88}, "O": {"coordination": 3.2, "bond_A": 2.106, "bader_charge_e": -1.37}}, "mean_stress_in_the_plane_GPa": 4.9}, "r²SCAN": {"a_b_c_A": [5.362, 5.091, 4.952], "angles_deg": [90.6, 90.3, 90.0]}, "PBEsol": {"a_b_c_A": [5.335, 5.08, 4.932], "angles_deg": [90.6, 90.4, 90.0]}, "LDA": {"a_b_c_A": [5.282, 5.04, 4.885], "angles_deg": [90.7, 90.4, 90.0]}, "gap_eV": {"r²SCAN+rVV10": 3.64, "r²SCAN": 3.68, "PBEsol": 3.23, "LDA": 3.21, "HSE06": 4.76}}}, "r²SCAN+rVV10_structure_of_the_polar_start's_end": {"cell_A": [[10.679, 0.0, 0.0], [0.0, 10.157, 0.0], [0.719, -0.101, 9.933]], "fractional_positions": {"Al": "0.0298 0.9875 0.0162; 0.5340 0.4824 0.5144", "Hf": "0.0239 0.0163 0.4947; 0.9879 0.2319 0.2340; 0.9729 0.2316 0.7616; 0.0219 0.5116 0.9965; 0.0076 0.4795 0.5268; 0.9744 0.7415 0.2572; 0.9889 0.7455 0.7515; 0.2345 0.0130 0.2343; 0.2218 0.0174 0.7636; 0.2633 0.2763 0.0273; 0.2763 0.2445 0.4998; 0.2407 0.5103 0.7381; 0.2714 0.7424 0.9933; 0.2577 0.7737 0.5265; 0.5085 0.9792 0.0281; 0.5200 0.0129 0.4929; 0.4918 0.2452 0.2512; 0.4717 0.2395 0.7563; 0.5223 0.5148 0.9953; 0.4747 0.7323 0.2616; 0.7424 0.0122 0.2380; 0.7180 0.0172 0.7646; 0.7585 0.2723 0.0246; 0.7712 0.2399 0.4961; 0.7230 0.5165 0.2618; 0.7347 0.5122 0.7359; 0.7790 0.7486 0.0037; 0.7662 0.7734 0.5255", "Nb": "0.2204 0.5176 0.2631; 0.4887 0.7299 0.7328", "O": "0.1365 0.1368 0.1066; 0.1219 0.1480 0.3636; 0.1345 0.1450 0.6234; 0.0526 0.0888 0.8638; 0.0931 0.3945 0.1600; 0.1891 0.4114 0.4328; 0.0746 0.4012 0.6949; 0.1909 0.4191 0.9204; 0.1407 0.6438 0.1297; 0.0586 0.5934 0.3605; 0.1377 0.6335 0.6148; 0.1207 0.6501 0.8713; 0.0703 0.9078 0.1801; 0.1881 0.9115 0.4102; 0.0958 0.8902 0.6522; 0.1899 0.9103 0.9387; 0.3860 0.1236 0.1196; 0.3726 0.1063 0.3711; 0.3841 0.0985 0.6273; 0.3052 0.1572 0.8670; 0.3264 0.3612 0.2047; 0.4453 0.3443 0.4352; 0.3227 0.3434 0.6712; 0.4380 0.3481 0.9378; 0.3827 0.6036 0.1250; 0.3005 0.6519 0.3605; 0.3980 0.6064 0.6102; 0.3705 0.6051 0.8636; 0.3421 0.8596 0.1529; 0.4343 0.8422 0.4395; 0.3287 0.8378 0.7005; 0.4437 0.8303 0.9136; 0.6360 0.1351 0.1158; 0.6226 0.1499 0.3687; 0.6330 0.1420 0.6249; 0.5518 0.0961 0.8651; 0.5915 0.3927 0.1538; 0.6893 0.4087 0.4376; 0.5701 0.4065 0.6807; 0.6884 0.4168 0.9141; 0.6343 0.6465 0.1226; 0.5534 0.5900 0.3652; 0.6347 0.6373 0.6087; 0.6118 0.6482 0.8582; 0.5734 0.9035 0.2018; 0.6901 0.9193 0.4268; 0.5797 0.8841 0.6648; 0.6863 0.9091 0.9443; 0.8925 0.1009 0.1065; 0.8715 0.1032 0.3653; 0.8846 0.1048 0.6228; 0.8025 0.1603 0.8595; 0.8280 0.3456 0.1954; 0.9415 0.3326 0.4181; 0.8386 0.3588 0.6562; 0.9381 0.3443 0.9401; 0.8888 0.6028 0.1275; 0.8108 0.6512 0.3687; 0.8868 0.6193 0.6188; 0.8687 0.6090 0.8710; 0.8233 0.8419 0.1774; 0.9401 0.8463 0.4381; 0.8268 0.8525 0.7017; 0.9453 0.8467 0.9353"}}, "notes_on_the_results": {"doubts": ["The cell that is listed as tetragonal is so only on average. It has distorted with the cell's own period, and only 21% of the Hf and Zr that could have eight bonds keep them. An undistorted tetragonal phase would lie higher."]}, "run_times": ["one phase's search with PET-MAD, and its r²SCAN+rVV10 relaxations in our DFT code, 10 runs (96 atoms): 163 to 680 s each on 8 vCPUs (AMD EPYC).", "tighter r²SCAN+rVV10 relaxations of the phases in our DFT code, 5 runs (96 atoms): 73 to 216 s each on 8 vCPUs (AMD EPYC 9755, Intel Xeon).", "one phase's r²SCAN+rVV10 relaxations in our DFT code as a clamped film, with starts and steps from PET-MAD, 6 runs (96 atoms): 219 to 704 s each on 8 vCPUs (AMD EPYC 9755, Intel Xeon).", "r²SCAN+rVV10 single points in our DFT code, with a search for lower electronic states and Bader charges (96 atoms): 1,380 s on 8 vCPUs (AMD EPYC 9755).", "the phases, bands and saddle relaxed again in r²SCAN, in our DFT code, with steps from PET-MAD (96 atoms): 378 s on 8 vCPUs (AMD EPYC 9755).", "tighter r²SCAN relaxations of the phases in our DFT code (96 atoms): 255 s on 8 vCPUs (AMD EPYC 9755).", "r²SCAN single points in our DFT code, with a search for lower electronic states (96 atoms): 390 s on 8 vCPUs (AMD EPYC 9755).", "the phases, bands and saddle relaxed again in PBEsol, in our DFT code, with steps from PET-MAD (96 atoms): 349 s on 8 vCPUs (AMD EPYC 9755).", "tighter PBEsol relaxations of the phases in our DFT code (96 atoms): 255 s on 8 vCPUs (AMD EPYC 9755).", "PBEsol single points in our DFT code, with a search for lower electronic states (96 atoms): 108 s on 8 vCPUs (AMD EPYC 9755).", "the phases, bands and saddle relaxed again in LDA, in our DFT code, with steps from PET-MAD (96 atoms): 283 s on 8 vCPUs (AMD EPYC 9755).", "tighter LDA relaxations of the phases in our DFT code (96 atoms): 269 s on 8 vCPUs (AMD EPYC 9755).", "LDA single points in our DFT code, with a search for lower electronic states (96 atoms): 115 s on 8 vCPUs (AMD EPYC 9755).", "HSE06 single points in our DFT code, with a search for lower electronic states (96 atoms): 38 s on one H100."]}